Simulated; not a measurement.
{"title": "Dissociative adsorption, on bare Pt(111): TaCl₅ dissociates at its bond to Cl", "sort": "dissociative adsorption", "process": "Steps of this sort occur in chemical vapour and atomic layer deposition. These molecules and this surface are one of many combinations that were calculated for comparison, and need not be a working process.", "equation": "TaCl₅ → TaCl₄* + Cl*", "notation": "A star marks what is bound to the surface.", "surface": "bare Pt(111)", "molecules": ["TaCl₅, tantalum pentachloride"], "series": [{"series": "on several surfaces: TaCl₅ dissociates at its bond to Cl", "what_changes": "the surface", "here": "bare Pt(111)"}, {"series": "on bare Pt(111): MCl₅ dissociates at its bond to Cl", "what_changes": "the central atom M", "here": "Ta"}, {"series": "on bare Pt(111): TaL₅ dissociates at its bond to L", "what_changes": "the ligand L", "here": "Cl"}], "method": {"slab": "The slab was cut from the bulk crystal, with 4 atomic layers. The lowest 2 are held at the bulk's places. The cell has r²SCAN+rVV10's own lattice constants. For this record DFT relaxed all but the 32 held atoms of the slab's 64 (Pt₆₄), in a periodic cell of 11.10 by 11.10 Å at 120° (1.07 nm²) that is 25 Å high.", "dft": "Plane-wave PAW DFT in our DFT code, with a cutoff of 570 eV (around which the plane waves fade out), a 3×3 mesh of k-points centred on Γ, Gaussian smearing of 0.2 eV and a dipole correction. Each gas is one molecule in a box, at the same cutoff. Structures were converged on r²SCAN+rVV10's own forces, to 0.03 eV/Å unless a doubt says otherwise, by our optimiser, in which a learned potential only chooses the next point. Each energy is then a single point with a search for lower electronic states, magnetic ones included. The values in rev-vdW-DF2 and RPBE are such single points on r²SCAN+rVV10's structures, and not those methods' own minima or saddles. RPBE has no dispersion term, so can put a state that dispersion binds, as it does a large adsorbed molecule, far too high.", "search": "Paths were searched with the potential PET-MAD (PET-MAD-S 1.6, learned from r²SCAN without spin), with D3(BJ) added. From 6 choices of reacting atoms it relaxed 212 poses with the bonds half made, tried to climb from 32 of them to saddles, and drove the bonds from 20 other starts, and found 45 paths, repeats included. The choices were of these sorts: over one Pt atom; with the molecule's Ta brought to a Pt atom bonded to nine Pt, and its Cl to a Pt atom bonded to nine Pt; with only the ligand brought to a Pt atom bonded to nine Pt. A second learned potential made 180 further searches for saddles and relaxed 200 poses of the adsorbed gas. 10 of the lowest paths were then tried in DFT. The record gives one that runs downhill from the gas if there is one, and otherwise the lowest, preferring those without side reactions. Each saddle has a negative curvature in DFT, and was followed down on both sides. A lower path, or another reaction altogether, may exist. Any barrier between the gas and the path's start wasn't searched for in DFT.", "zero_point_terms": "They are harmonic, from the vibrations of 7 atoms at and around the reacting bonds, with all the others held. Each is for r²SCAN+rVV10's own states, and needn't suit a method whose value is between others.", "warnings": "The optimiser's points go through the program's interface for dynamics, which can warn of a trajectory's energy whenever the search jumps to an unrelated structure. A real change of electronic state at a given structure shows against its single point, and is then listed as a doubt."}, "known_errors": ["This sort of step missed our check against measurements. Against 10 barriers from the gas to the dissociation of H₂, CH₄ and NH₃ on elemental metals, derived from experiments, r²SCAN+rVV10 was off by 0.34 eV on average (55% of their mean size), and too low in 9. Of 24 differences over 0.3 eV between those cases, r²SCAN+rVV10 had the right sign in 24, and was off by 0.26 eV (35%) on average. Most of the references are for a rigid face, where ours relaxes. That of H₂ on Ru is on the way in from the gas, where ours is a later saddle. No precursor was checked.", "In 97 random steps of this kind, searched with one potential, a second search with twice the tries found a path more than 0.1 eV lower, or one with no barrier, in 16, where barriers averaged 0.9 eV. Three slower ones hadn't ended, and neither search can find a mechanism that wasn't among its routes.", "On our structures, mostly of non-metals, VASP's single points repeated 133 of r²SCAN+rVV10's barriers to 0.008 eV on average (1% of their mean size), and 159 reaction energies to 0.012 eV (1%). A finer k-mesh moved such values by under 0.01 eV on average (under 1%), and by 0.17 eV at most.", "Energies are electronic ones, extrapolated to no smearing, with no zero-point, thermal or entropy terms and no spin–orbit coupling. They hold for this slab and coverage, and the slab's size wasn't varied for this case."], "doubts": ["Some of these results are doubtful; see the notes after them."], "reacting_bonds": {"site_and_mechanism": "over one Pt atom", "bonds_to_break": ["Ta65–Cl67"], "pairs_that_the_search_drew_together": ["Ta65–Pt60", "Cl67–Pt60"]}, "outcome": "One saddle was found on the path.", "values": [{"quantity": "barrier", "definition": "The energy of the saddle less that of the adsorbed complex. The path itself starts 0.08 eV above the latter, and no barrier between those two was calculated.", "eV": {"r²SCAN+rVV10": 0.21, "rev-vdW-DF2": 0.2, "RPBE": 0.04}, "agreement": "The slab's 2 methods with dispersion span 0.01 eV, or 5% of r²SCAN+rVV10's value.", "zero_point_term_to_add_eV": {"r²SCAN+rVV10": -0.02}}, {"quantity": "saddle's energy from the gas", "definition": "The energy of the saddle less that of the reactants apart. It's negative where the saddle lies below the gas's level.", "eV": {"r²SCAN+rVV10": -2.06, "rev-vdW-DF2": -1.52, "RPBE": 0.5}, "agreement": "The slab's 2 methods with dispersion agree on the sign, and span 0.54 eV, or 26% of r²SCAN+rVV10's value. RPBE, without dispersion, has the opposite sign to r²SCAN+rVV10.", "zero_point_term_to_add_eV": {"r²SCAN+rVV10": 0.0}}, {"quantity": "reverse barrier", "definition": "The energy of the saddle less that of the path's end.", "eV": {"r²SCAN+rVV10": 0.57, "rev-vdW-DF2": 0.46, "RPBE": 0.42}, "agreement": "The slab's 2 methods with dispersion span 0.11 eV, or 19% of r²SCAN+rVV10's value.", "zero_point_term_to_add_eV": {"r²SCAN+rVV10": 0.0}}, {"quantity": "largest rise", "definition": "Each method's own largest rise from one state to a later one, between the reactants and the products, among the states that it calculated. In r²SCAN+rVV10 it's from the adsorbed complex to the saddle.", "eV": {"r²SCAN+rVV10": 0.21, "rev-vdW-DF2": 0.2, "RPBE": 0.5}, "agreement": "The slab's 2 methods with dispersion span 0.01 eV, or 5% of r²SCAN+rVV10's value.", "zero_point_term_to_add_eV": {"r²SCAN+rVV10": -0.02}}, {"quantity": "adsorption energy", "definition": "The energy of the adsorbed complex less that of the reactants apart. It's negative where the gas binds, before it reacts. Only places near the reacting sites were searched.", "eV": {"r²SCAN+rVV10": -2.26, "rev-vdW-DF2": -1.71, "RPBE": 0.46}, "agreement": "The slab's 2 methods with dispersion agree on the sign, and span 0.55 eV, or 24% of r²SCAN+rVV10's value. RPBE, without dispersion, has the opposite sign to r²SCAN+rVV10.", "zero_point_term_to_add_eV": {"r²SCAN+rVV10": 0.02}}, {"quantity": "reaction energy", "definition": "The energy of the path's end less that of the reactants apart. It's negative where the step releases energy. The product is the minimum in which this path ends, and may not be the lowest.", "eV": {"r²SCAN+rVV10": -2.62, "rev-vdW-DF2": -1.97, "RPBE": 0.08}, "agreement": "The slab's 2 methods with dispersion agree on the sign, and span 0.65 eV, or 25% of r²SCAN+rVV10's value. RPBE, without dispersion, has the opposite sign to r²SCAN+rVV10.", "zero_point_term_to_add_eV": {"r²SCAN+rVV10": 0.0}}], "rate_constants": {"about": "log₁₀ of rates in s⁻¹ over one saddle at one site, by harmonic transition-state theory. Each takes its method's energies, and r²SCAN+rVV10's quantum vibrations of the atoms that the zero-point terms cover, with those under 50 cm⁻¹ raised to that. The spread is that of the methods with dispersion. It isn't the whole error, since tunnelling, other paths, anharmonic motion and the other atoms' entropy are left out. None is given where a barrier is too low for the theory, or from a molecule that the method binds by under 3kT. They haven't been checked against measurements, and aren't rates of growth or etching.", "tables": [{"of": "From the adsorbed complex over the saddle. The molecule can desorb instead, so this doesn't rank gases by how readily they react.", "rates": [{"celsius": 100, "log10_per_second": {"r²SCAN+rVV10": 10.5, "rev-vdW-DF2": 10.6, "RPBE": null}, "spread_in_decades": 0.1}, {"celsius": 200, "log10_per_second": {"r²SCAN+rVV10": 11.1, "rev-vdW-DF2": 11.2, "RPBE": null}, "spread_in_decades": 0.1}, {"celsius": 300, "log10_per_second": {"r²SCAN+rVV10": 11.5, "rev-vdW-DF2": 11.6, "RPBE": null}, "spread_in_decades": 0.1}, {"celsius": 400, "log10_per_second": {"r²SCAN+rVV10": 11.7, "rev-vdW-DF2": 11.8, "RPBE": null}, "spread_in_decades": 0.1}]}, {"of": "Backwards from the path's end over the saddle.", "rates": [{"celsius": 100, "log10_per_second": {"r²SCAN+rVV10": 4.8, "rev-vdW-DF2": 6.3, "RPBE": 6.8}, "spread_in_decades": 1.5}, {"celsius": 200, "log10_per_second": {"r²SCAN+rVV10": 6.4, "rev-vdW-DF2": 7.6, "RPBE": 8.0}, "spread_in_decades": 1.2}, {"celsius": 300, "log10_per_second": {"r²SCAN+rVV10": 7.5, "rev-vdW-DF2": 8.4, "RPBE": 8.7}, "spread_in_decades": 0.9}, {"celsius": 400, "log10_per_second": {"r²SCAN+rVV10": 8.2, "rev-vdW-DF2": 9.0, "RPBE": 9.3}, "spread_in_decades": 0.8}]}]}, "notes": ["A separate search over sites and conformers found no product of this equation alone that lies more than 0.05 eV below this path's."], "states": {"about": "All of these are r²SCAN+rVV10's, unless a key names another method. An atom's number is its place in the cell, and a bonded neighbour is any atom within about 1.3 times the sum of the covalent radii, which at a saddle can be a mere contact. Energies count from the surface before the step, with any arriving gas far away. An imaginary wavenumber is from DFT's curvature along a direction that the optimiser's model gave, so its size is a lower limit. Where a molecule has no bound empty level, its LUMO is a state of its box. A d band's centre is taken from 10 eV below the Fermi level to 5 eV above. The dipole is the whole cell's, and is positive where its positive end is on top.", "in_order": [{"state": "the surface before the step", "is": "a minimum", "bonded_neighbours_Å": {"Pt60": "9 Pt at 2.77 to 2.79"}, "bader_charges_e": {"Pt60": -0.05}, "work_function_eV": 5.82, "d_band_centres_from_the_fermi_level_eV": {"Pt60": -2.43}, "dipole_e_Å": 0.0}, {"state": "the arriving gas", "is": "a molecule of TaCl₅", "lengths_Å": {"Ta65–Cl67": 2.27}, "bonded_neighbours_Å": {"Ta65": "Cl66 2.27, Cl68 2.27, Cl67 2.27, Cl70 2.32, Cl69 2.32", "Cl67": "Ta65 2.27"}, "bader_charges_e": {"Ta65": 2.56, "Cl67": -0.5}, "homo_lumo_gap_eV": {"r²SCAN+rVV10": 3.79}}, {"state": "the adsorbed complex", "is": "a minimum off the path, the lowest that was found with the gas whole, which may lie at another site", "energy_eV": -2.26, "lengths_Å": {"Ta65–Cl67": 2.32, "Ta65–Pt55": 2.53, "Ta65–Pt60": 2.86}, "bonded_neighbours_Å": {"Pt55": "Ta65 2.53, 9 Pt at 2.76 to 2.87", "Pt60": "Cl66 2.46, 9 Pt at 2.77 to 2.89, Ta65 2.86", "Ta65": "Cl67 2.32, Cl66 2.43, Cl69 2.44, Cl68 2.54, Cl70 2.54, Pt55 2.53, Pt60 2.86, Pt59 2.86", "Cl67": "Ta65 2.32"}, "bader_charges_e": {"Pt55": -0.26, "Pt60": -0.05, "Ta65": 2.31, "Cl67": -0.52, "sum over the atoms from the gas": 0.01}, "work_function_eV": 5.82, "dipole_e_Å": 0.01, "other_bonds_since_the_reactants": "Pt54–Cl68, Pt55–Ta65, Pt56–Cl70, Pt59–Ta65, Pt59–Cl69 and Pt60–Cl66 formed"}, {"state": "the path's start", "is": "a minimum", "energy_eV": -2.19, "lengths_Å": {"Ta65–Cl67": 2.55, "Ta65–Pt60": 2.48, "Cl67–Pt60": 3.03}, "other_bonds_since_the_reactants": "Pt55–Ta65, Pt55–Cl66, Pt56–Cl70, Pt59–Ta65, Pt59–Cl69 and Pt61–Cl67 formed"}, {"state": "the saddle", "is": "a saddle", "energy_eV": -2.06, "lengths_Å": {"Ta65–Cl67": 3.28, "Ta65–Pt60": 2.5, "Cl67–Pt60": 3.18}, "imaginary_wavenumber_per_cm": 60, "bonded_neighbours_Å": {"Pt60": "Ta65 2.50, 9 Pt at 2.76 to 2.83", "Ta65": "Cl68 2.32, Cl66 2.32, Cl69 2.39, Cl70 2.45, Pt60 2.50, Pt55 2.78, Pt59 3.20", "Cl67": "Pt61 2.32"}, "bader_charges_e": {"Pt60": -0.29, "Ta65": 2.34, "Cl67": -0.41, "sum over the atoms from the gas": 0.03}, "work_function_eV": 5.86, "dipole_e_Å": -0.02, "other_bonds_since_the_reactants": "Pt55–Ta65, Pt55–Cl66, Pt56–Cl70, Pt59–Ta65, Pt59–Cl69 and Pt61–Cl67 formed"}, {"state": "the path's end", "is": "a minimum", "energy_eV": -2.62, "lengths_Å": {"Ta65–Cl67": 5.7, "Ta65–Pt60": 2.59, "Cl67–Pt60": 4.56}, "bonded_neighbours_Å": {"Pt60": "Ta65 2.59, 9 Pt at 2.69 to 2.85", "Ta65": "Cl68 2.31, Cl66 2.31, Cl69 2.40, Cl70 2.54, Pt60 2.59, Pt55 2.59, Pt59 2.91", "Cl67": "Pt62 2.47, Pt50 2.47, Pt61 2.47"}, "bader_charges_e": {"Pt60": -0.25, "Ta65": 2.32, "Cl67": -0.31, "sum over the atoms from the gas": 0.03}, "work_function_eV": 5.76, "dipole_e_Å": 0.03, "other_bonds_since_the_reactants": "Pt50–Cl67, Pt55–Ta65, Pt56–Cl70, Pt59–Ta65, Pt59–Cl69, Pt61–Cl67 and Pt62–Cl67 formed"}]}, "structures": {"about": "Positions in Å of the reacting groups and the atoms that hold them, with the vacuum along +z. The slab is periodic in its plane, so two bonded atoms may be printed a cell apart. The minima and saddles are r²SCAN+rVV10's.", "the path's start": "Pt50 4.14 -0.85 12.79; Pt55 5.55 1.55 12.95; Pt56 4.12 4.03 12.86; Pt59 8.39 1.54 12.88; Pt60 6.95 4.00 12.77; Pt61 8.32 6.33 12.92; Pt62 6.94 8.79 12.79; Ta65 6.60 3.30 15.13; Cl66 5.41 1.23 15.40; Cl67 7.85 5.52 15.24; Cl68 6.72 3.59 17.44; Cl69 8.62 1.99 15.28; Cl70 4.42 4.38 15.26", "the saddle": "Pt50 4.15 -0.79 12.78; Pt55 5.53 1.60 12.91; Pt56 4.10 4.05 12.86; Pt59 8.36 1.57 12.91; Pt60 6.92 4.00 12.86; Pt61 8.31 6.39 12.90; Pt62 6.93 8.83 12.78; Ta65 6.52 2.99 15.11; Cl66 5.43 1.01 15.64; Cl67 8.07 5.88 15.15; Cl68 6.76 3.69 17.30; Cl69 8.67 1.97 15.33; Cl70 4.41 4.22 15.24", "the path's end": "Pt50 4.25 -0.74 12.79; Pt55 5.53 1.62 12.90; Pt56 4.10 4.04 12.87; Pt59 8.32 1.61 12.96; Pt60 6.91 4.01 12.90; Pt61 8.31 6.31 12.79; Pt62 6.82 8.88 12.79; Ta65 6.57 2.62 15.05; Cl66 5.47 1.03 16.32; Cl67 8.31 8.02 14.57; Cl68 7.38 4.36 16.33; Cl69 8.62 1.44 15.44; Cl70 4.37 3.88 15.24"}, "notes_on_the_results": {"doubts": ["The program warned of the electronic state or energy of the surface before the step (unconfirmed nonmagnetic state).", "The program warned of the electronic state or energy of the path's start (unconfirmed nonmagnetic state).", "The program warned of the electronic state or energy of the saddle (unconfirmed nonmagnetic state).", "The program warned of the electronic state or energy of the path's end (unconfirmed nonmagnetic state).", "The program warned of the electronic state or energy of the adsorbed complex (unconfirmed nonmagnetic state)."]}, "run_times": ["search for the step's paths with the learned potential PET-MAD and D3(BJ) (70 atoms): 1,637 s on 16 vCPUs (AMD EPYC).", "first guesses at the step's saddles with the learned potential PET-MAD and D3(BJ) (70 atoms): 467 s on 16 vCPUs (AMD EPYC).", "searches for saddles and their ends with a learned potential, and not DFT, 3 runs (70 atoms): 8 to 98 s each on one shared H100.", "turning groups about their bonds, with no energies: 3 s on 4 vCPUs (Intel Xeon).", "relaxations with a learned potential, and not DFT, 2 runs (70 atoms): 15 to 39 s each on one shared H100.", "checks of the proposed structures with the learned potential PET-MAD and D3(BJ), 2 runs (70 atoms): 23 to 76 s each on 8 vCPUs (AMD EPYC, Intel Xeon).", "r²SCAN+rVV10 relaxation in our DFT code, with the learned potential PET-MAD choosing the steps, 9 runs (64 to 70 atoms): 84 to 529 s each on 16 vCPUs (AMD EPYC, Intel Xeon).", "r²SCAN+rVV10 single point in our DFT code, with a search for lower electronic states, 12 runs (64 to 70 atoms): 1,506 to 6,392 s each on 16 vCPUs (AMD EPYC, AMD EPYC 9755, Intel Xeon, Intel Xeon 6975P-C).", "r²SCAN+rVV10 relaxation of a molecule in our DFT code, with the learned potential PET-MAD choosing the steps (6 atoms): 61 s on 8 vCPUs (AMD EPYC 9755).", "r²SCAN+rVV10 single point of a molecule in our DFT code, with a search for lower electronic states (6 atoms): 76 s on 8 vCPUs (AMD EPYC 9755).", "r²SCAN+rVV10 search for saddles and their ends in our DFT code, with the learned potential PET-MAD choosing the steps (70 atoms): 9,322 s on 16 vCPUs (Intel Xeon).", "search for the lowest product with the learned potential PET-MAD and D3(BJ) (70 atoms): 424 s on 16 vCPUs (AMD EPYC).", "rev-vdW-DF2 single point of a molecule in our DFT code, with a search for lower electronic states (6 atoms): 22 s on 8 vCPUs (AMD EPYC).", "RPBE single point of a molecule in our DFT code, with a search for lower electronic states (6 atoms): 12 s on 8 vCPUs (AMD EPYC).", "rev-vdW-DF2 single point in our DFT code, with a search for lower electronic states (64 atoms): 333 s on 16 vCPUs (AMD EPYC).", "RPBE single point in our DFT code, with a search for lower electronic states (64 atoms): 292 s on 16 vCPUs (AMD EPYC).", "rev-vdW-DF2 single points on 3 structures in our DFT code, with a search for lower electronic states (70 atoms): 1,013 s on 16 vCPUs (AMD EPYC).", "RPBE single points on 3 structures in our DFT code, with a search for lower electronic states (70 atoms): 2,283 s on 16 vCPUs (AMD EPYC 9755).", "r²SCAN+rVV10 force constants by finite differences in our DFT code, 4 runs (64 to 70 atoms): 145 to 2,541 s each on 16 vCPUs (AMD EPYC, Intel Xeon).", "r²SCAN+rVV10 force constants by finite differences in our DFT code (6 atoms): 133 s on 8 vCPUs (AMD EPYC)."]}